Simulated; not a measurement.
{"formula": "Zn3GaAlSe6", "space_group": "R3", "property": "surface energy and band edges", "of": {"face": "(1 1 -2 0)", "terminations": ["Se (out of Zn2Se3), with Zn at 0.16 Å beneath it as cut", "Zn2Se2 (out of Zn2Se3), with GaAlSe3 at 1.11 Å beneath it as cut"]}, "method": {"name": "r²SCAN on a slab, with HSE06 for the band edges that are marked so", "program": "dft", "known_error": "In our tests on ten faces, ionisation energies were on average 0.4 eV off in HSE06 and 0.8 in r²SCAN, and up to 1.1 and 1.7 too low (MgO), and seven faces' affinities 0.3 and 0.4 eV off on average, and up to 0.9 and 1.2; the surface energy is untested."}, "notes": ["The band edges are the crystal's own, and leave out the face's states in the gap, which either side may hold.", "The cut shares one plane's atoms unevenly between the two sides, and a face that ends in a whole plane can have very different values.", "The cut breaks 5.2 Zn–Se (2.48 to 2.52 Å) and 2.6 Al–Se (2.41 Å) bonds per nm², for the two new faces together.", "The slab's two sides differ, so its energy and stress are their means, and any pair of numbers is in the order of the terminations.", "The slab is bare and stoichiometric. A learned potential (PET-OMat) chose its cut and starting positions, from which r²SCAN relaxed it, with its middle held. A reconstruction may have been missed.", "The remaining notes are on the crystal's structure and ground state.", "The gap in r²SCAN is typically 20 to 30% too narrow, by our tests."], "structure": {"cell": {"a": 6.867, "c": 19.354}, "sites": [["Zn", "9b", 0.0057, 0.3154, 0], ["Ga", "3a", 0, 0, 0.1647], ["Al", "3a", 0, 0, 0.5006], ["Se", "3a", 0, 0, 0.2907], ["Se", "3a", 0, 0, 0.6261], ["Se", "3a", 0, 0, 0.9478], ["Se", "9b", 0.0005, 0.3363, 0.127]], "relaxed_in": "r²SCAN", "starting_structure": "a calculated one, made by putting other elements into a structure from the Materials Project or the Crystallography Open Database and relaxing it with the learned potential PET-OMat", "slab": {"atoms": 55, "thickness_A": 17.2, "surface_cell": {"a": 7.57, "b": 10.22, "gamma": 82.4}}}, "values": {"mean_surface_energy_J_per_m2": 0.48, "ionisation_energy_eV": [6.03, 6.03], "electron_affinity_eV": [3.93, 3.93], "ionisation_energy_hse06_eV": [6.35, 6.35], "electron_affinity_hse06_eV": [3.76, 3.77], "filled_surface_states_above_valence_top_eV": 0.18, "mean_tensile_surface_stress_averaged_over_directions_N_per_m": 0.1, "outer_atoms_move_out_from_slab_middle_A": [{"Se": 0.1}, {"Zn": -0.56, "Se": {"least": -0.1, "greatest": 0.26}}]}, "ground_state": {"method": "r²SCAN", "program": "dft", "energy_above_hull_meV_per_atom": 22, "magnetic_order": "none"}, "notes_on_the_results": {"notes": ["Another cut of this face gives 0.47 J/m², as the mean of its two sides."]}, "run_times": {"this_property": ["The learned potential PET-OMat, first guess at the structure, which DFT may not use (11 atoms): 9 s on 4 vCPUs (AMD EPYC).", "The learned potential PET-OMat, screening and relaxations of candidate slabs, 4 runs (at most 128 atoms): from 63 s (1 face) to 6.3 min (13 faces) on 16 vCPUs (AMD EPYC), summing to 10 min.", "r²SCAN single point, 23 runs: from 18 s (33 atoms, 6 k-points, cell with vacuum) to 11 min (132 atoms, 20 k-points, cell with vacuum) on 16 vCPUs (AMD EPYC), summing to 39 min.", "r²SCAN single point, 7 runs: from 16 s (11 atoms, 42 k-points) to 71 s (22 atoms, 32 k-points) on 4 vCPUs, summing to 4.2 min.", "r²SCAN relaxation in a fixed cell, 7 runs (cell with vacuum): from 29 s (33 atoms, 6 k-points, 6 steps) to 4.2 min (132 atoms, 4 k-points, 6 steps) on 16 vCPUs (AMD EPYC), summing to 11 min.", "r²SCAN single point with band energies, 3 runs (6 k-points, cell with vacuum): from 52 s (55 atoms, bands at 17 k-points) to 8.2 min (132 atoms, bands at 14 k-points) on 16 vCPUs (AMD EPYC), summing to 11 min.", "r²SCAN single point with band energies, 2 runs (11 atoms, bands at 1 k-point): 8 s (3×3×3 k-mesh) and 10 s (50 k-points) on 4 vCPUs (AMD EPYC).", "HSE06 single point with band energies (11 atoms, 50 k-points, bands at 2 k-points): 36 s on 16 vCPUs (AMD EPYC).", "HSE06 single point, 3 runs (4 k-points, cell with vacuum): from 75 s (33 atoms) to 15 min (88 atoms) on 16 vCPUs (AMD EPYC), summing to 17 min.", "Together these used 24 vCPU-hours.", "These runs were for 7 cuts of its faces together."]}}